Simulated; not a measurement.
{"formula": "TiMo2Ga2", "space_group": "P4/mbm", "property": "relaxed structure and formation energy", "method": {"name": "r²SCAN", "program": "dft", "known_error": "On alloys and other crystals with few anions or none in our tests, it missed measured formation enthalpies by 0.05 eV per atom and volumes by 1.5% on average. Its competing phases and elements may have used any of our builds. Put on one zero, their energies agreed within 0.13 meV per atom in nine of ten, but about one magnetic run in fifty ended in another state."}, "notes": ["A learned potential took the relaxation's first steps, and DFT finished it. No distortion of lower symmetry was looked for, except any that an order of spins or orbitals brings, so the crystal may be unstable against one.", "The hull is built from a list of measured and predicted phases of these elements, in the same method. Most of those were relaxed by a learned potential and then loosely by DFT, which in a few left the potential's cell as it was.", "In our tests the cohesive energies of 22 transition metals missed by 0.4 eV per atom on average, and a compound carries its elements' errors in proportion.", "The states at the Fermi level are averaged over about 0.1 eV.", "The formation energy is relative to ω-Ti (lower in r²SCAN than its usual form), bcc Mo and α-Ga.", "Our list of phases has no other structure of this formula, so none was compared."], "values": {"formation_energy_eV_per_atom": -0.271, "energy_above_hull_meV_per_atom": 75, "cohesive_energy_eV_per_atom": 4.6, "band_gap_eV": 0.0, "states_at_fermi_level_per_eV_per_atom": 0.37, "unenhanced_sommerfeld_coefficient_mJ_per_K2_per_mol_of_atoms": 0.86, "density_g_per_cm3": 8.22, "volume_Å3_per_atom": 15.32, "magnetic_order": "none", "dimensions_of_bonding": 3, "is_polar": false, "nearest_neighbours_Å": {"Ga–Ga": 2.43, "Mo–Ga": 2.54, "Ti–Ga": 2.63}, "neighbours": {"Ti": "4 Ga at 2.63 Å, 8 Mo at 3.01 Å and 2 Ti at 3.42 Å", "Mo": "6 Ga (2 at 2.54 and 4 at 2.66 Å), 4 Ti at 3.01 Å and 1 Mo at 3.29 Å", "Ga": "1 Ga at 2.43 Å, 6 Mo (2 at 2.54 and 4 at 2.66 Å) and 2 Ti at 2.63 Å"}, "lowest_mixture_of_other_formulas": [{"formula": "Ti3Mo2Ga4", "space_group": "P6_3/mcm", "share_of_atoms": 0.45, "formation_energy_eV_per_atom": -0.443, "structure_is_from": "our own calculations"}, {"formula": "Mo3Ga", "space_group": "Pm-3n", "share_of_atoms": 0.4, "formation_energy_eV_per_atom": -0.187, "structure_is_from": "the Materials Project"}, {"formula": "TiGa2", "space_group": "I4_1/amd", "share_of_atoms": 0.15, "formation_energy_eV_per_atom": -0.483, "structure_is_from": "the Materials Project"}], "energy_above_that_mixture_meV_per_atom": 75}, "structure": {"cell": {"a": 6.69, "c": 3.422}, "sites": [["Ti", "2a", 0, 0, 0], ["Mo", "4h", 0.1736, 0.6736, 0.5], ["Ga", "4g", 0.3718, 0.8718, 0]], "relaxed_in": "r²SCAN", "before_relaxation": {"source": "a calculated one from the Alexandria database", "space_group": "P4/mbm", "cell": {"a": 6.74, "c": 3.435}, "sites": [["Ti", "2a", 0, 0, 0], ["Mo", "4h", 0.173, 0.673, 0.5], ["Ga", "4g", 0.371, 0.871, 0]]}}, "notes_on_the_results": {"notes": ["No lower state came from starting with parallel or opposed spins."]}, "run_times": {"relaxation_and_ground_state": ["The learned potential PET-MAD, first guess at the structure, which DFT may not use (10 atoms): 10 s on 4 vCPUs (Intel Xeon).", "r²SCAN single point, 10 runs: from 8 s (10 atoms, 216 k-points, light settings) to 41 s (20 atoms, 108 k-points, spin-polarised, light settings) on 4 vCPUs (Intel Xeon), summing to 3.4 min.", "r²SCAN single point, 2 runs (20 atoms, spin-polarised, light settings): 9 s (108 k-points) and 16 s (5×5×5 k-mesh) on 16 vCPUs.", "r²SCAN relaxation (10 atoms, 252 k-points, 4 steps): 20 s on 4 vCPUs (Intel Xeon).", "r²SCAN single point with band energies (10 atoms, 300 k-points, bands at 158 k-points): 8 s on 16 vCPUs (Intel Xeon).", "Together these used 24 vCPU-minutes."]}}